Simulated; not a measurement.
{"formula": "AgZn2InS4", "space_group": "I-42m", "property": "point defect", "of": {"defect": "Li on Zn's site"}, "method": {"name": "r²SCAN supercell at one k-point, searched from several starting structures in PBEsol, corrected for its size, and set against HSE06's band edges", "program": "VASP 6.6.1, with our DFT code for the band edges and the permittivity, and pydefect 0.10.1 for the correction", "known_error": "Twenty-four acceptors' levels were 0.26 eV from measured ones on average, and mostly too deep; formation energies were 0.5 eV off for Schottky and Frenkel pairs, nearly all in halides, and a like calculation of neutral oxygen vacancies was 0.8 eV off."}, "notes": ["Charges from +1 to −1 were calculated, in a supercell of 48 atoms whose images lie 10.5 Å apart. There, at one mean-value k-point, away from Γ, VASP relaxed nine defect structures with PBEsol, and then, with r²SCAN, the best at each charge that the defect held. A relaxation stops, often at its first step in the second functional, once it is predicted to gain under 4 meV more in the first or 8 meV in the second, and that gain is counted. One that runs out of steps may have up to 50 meV left. The size correction (after Kumagai and Oba) uses a static permittivity of 9.1 to 9.3 by axis.", "Only the nearest neighbours are listed, so longer bonds may be left out.", "The remaining notes are on the crystal's structure and ground state.", "r²SCAN puts Cu's and Ag's filled d levels too high, so such a compound's gap is typically 0.6 to 1.1 eV too narrow, and can close."], "caution": "Some of these results are doubtful; see the notes after them.", "structure": {"cell": {"a": 5.588, "c": 11.236}, "sites": [["Ag", "2a", 0, 0, 0], ["Zn", "4d", 0, 0.5, 0.25], ["In", "2b", 0, 0, 0.5], ["S", "8i", 0.2455, 0.2455, 0.3637]], "relaxed_in": "r²SCAN", "starting_structure": "a calculated one, made by putting other elements into a structure from the Materials Project or the Crystallography Open Database and relaxing it with the learned potential PET-OMat"}, "values": {"host_band_gap_eV": 2.18, "stable_charges": [0, -1], "further_charges_may_be_stable": true, "transition_levels": [{"charges": "0/-1", "above_valence_band_eV": null, "below_conduction_band_eV": null}], "formation_energy_with_fermi_level_at_valence_band_top_eV": {"0": null, "-1": 1.25}, "formation_energy_with_fermi_level_in_mid_gap_eV": 0.16, "growth_for_these_energies": {"favours_the_defect": "most", "chemical_potentials_from_elements_at_0_K_eV": {"Li": -2.4, "Zn": -1.93}, "in_equilibrium_with": ["the phases into which the crystal would decompose, in its place", "solid ZnS from the Materials Project", "solid AgInS₂ from the Materials Project", "solid AgS₂ (structure by analogy)", "solid Ag₂S from the Materials Project", "solid LiInS₂ from the Materials Project"]}}, "ground_state": {"method": "r²SCAN", "program": "our DFT code", "energy_above_hull_meV_per_atom": 18, "magnetic_order": "none"}, "notes_on_the_results": {"notes": ["Aligned by the mean electrostatic potential, HSE06's valence-band top lies 0.46 eV below r²SCAN's, and its conduction-band bottom 0.20 eV above r²SCAN's, whose gap is 1.52 eV with the supercell's settings. Unless it is said below, a deep level stays put while those edges move, so its depth changes by that edge's shift.", "The level (0/−1) isn't settled: at a charge of 0, the search for a trapped hole found only one that has at most a quarter of its orbital on any one atom, and whose depth this method can't give. Such a carrier can still be a small polaron that one atom shares with its neighbours. By r²SCAN or r²SCAN+rVV10, with the self-interaction taken out, most that we examined had over two thirds of their orbital on seven atoms. It isn't known whether the defect can turn positive.", "At a charge of −1, it has 4 S at 2.39 to 2.42 Å, where Zn had 4 S at 2.35 Å.", "These energies put the crystal 18 meV per atom above its competing phases of other formulas, which is within the functional's error, so it is taken as level with them, which narrows the chemical potentials' range or fixes them.", "These further numbers aren't settled. A state at a charge of 0 isn't counted, since a carrier might trap itself more deeply. If it is counted, then by r²SCAN's own states, at +1, 0 and −1, (0/−1) lies 0.08 eV above the valence-band top. A carrier in a wide orbital is counted from its band edge there, and moves with it from r²SCAN to HSE06. The energy of a hole in a wide orbital depends on the cell. At its one k-point, the perfect crystal's highest filled level lies 0.17 eV below the valence-band top. At a charge of 0 the search for a trapped hole found one that is bound by 0.39 eV, but only 17% of it lies on its leading atom. The distortion that traps the hole costs 0.14 eV, so that its light would peak at 1.65 eV.", "These numbers aren't settled, and are only for information. With the Fermi level at the valence-band top, the formation energy came out at 1.13 eV or less at a charge of 0. A bound isn't a run's energy, but that of the next charge with a weakly bound carrier added.", "With the Fermi level at the valence-band top, the formation energy is 1.46 eV at a charge of +1. By these runs that charge is never stable, and in a larger cell the defect may not keep it.", "With the Fermi level less than 0.93 eV below the conduction-band bottom its energy is below zero, so it would form until it had pushed the Fermi level back."]}, "run_times": {"this_property": ["Our DFT code, r²SCAN single point (8 atoms, 75 k-points): 9 s on 4 vCPUs (AMD EPYC).", "Our DFT code, HSE06 single point (8 atoms, 75 k-points): 25 s on 16 vCPUs (AMD EPYC).", "Our DFT code, r²SCAN single point with band energies (8 atoms, 147 k-points, bands at 4 k-points): 10 s on 4 vCPUs (AMD EPYC).", "Our DFT code, r²SCAN DFPT Γ-point phonons, permittivity and Born charges with their ground state (8 atoms, 5×5×5 k-mesh, 7×7×7 k-mesh for the density and further k-points of its own for the field's response): 28 s on 16 vCPUs (AMD EPYC).", "pydefect, finite-size charge corrections, 15 runs: 2 to 3 s each on 4 vCPUs, summing to 33 s.", "Its runs, timed or not, include those on the perfect crystal, and any on an element, but not those behind its hull of competing phases."]}}